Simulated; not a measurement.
{"formula": "Eu2Ge2Se5", "space_group": "P2_1/c", "property": "band gap", "method": {"name": "HSE06, without phonons or spin–orbit coupling", "program": "our DFT code", "known_error": "In our tests on three rock-salt chalcogenides of divalent europium, HSE06's gap was 1 to 1.5 eV narrower than the measured one, and we have no test on its other compounds."}, "notes": ["With divalent europium this gap depends on the code: VASP's is usually about 0.3 eV narrower than our DFT code's.", "HSE06 with spin–orbit coupling isn't set up here for magnets.", "Coordinates of k are in the reciprocal axes of the conventional cell.", "The remaining notes are on the crystal's structure and ground state.", "r²SCAN can make the volume of a compound of divalent Eu 5% too small.", "r²SCAN puts europium's filled 4f states too high, so the real gap may be much wider than r²SCAN's.", "r²SCAN+rVV10 can choose the wrong magnetic order, or give one to a crystal that really has none."], "caution": "The crystal's structure or ground state is in some doubt; see the notes after the results.", "values": {"band_gap_eV": 1.42, "gap_type": "direct", "valence_top_at": "zone-boundary point k = (0.5, 0, 0)", "conduction_bottom_at": "zone-boundary point k = (0.5, 0, 0)", "least_direct_gap_eV": 1.42, "band_gap_with_spin_orbit_eV": null}, "structure": {"cell": {"a": 8.35, "b": 12.211, "c": 11.892, "beta": 130.62}, "sites": [["Eu", "4e", 0.0153, 0.1625, 0.4746], ["Eu", "4e", 0.4688, 0.6951, 0.5199], ["Ge", "4e", 0.1555, 0.0491, 0.1676], ["Ge", "4e", 0.4861, 0.0202, 0.6865], ["Se", "4e", 0.0589, 0.2058, 0.2249], ["Se", "4e", 0.1024, 0.0945, 0.944], ["Se", "4e", 0.2524, 0.5614, 0.9538], ["Se", "4e", 0.3137, 0.5072, 0.2824], ["Se", "4e", 0.4799, 0.7154, 0.789]], "relaxed_in": "r²SCAN+rVV10", "starting_structure": "a measured one from the Crystallography Open Database"}, "ground_state": {"method": "r²SCAN+rVV10", "program": "our DFT code", "energy_above_hull_meV_per_atom": 0, "band_gap_eV": 0.09, "magnetic_order": "antiferromagnetic", "kind_of_order_is_decided_in_this_method": false}, "notes_on_the_results": {"notes": ["The valence bands are as high at the zone-boundary point k = (0.5, 0.5, 0), to within 0.01 eV.", "The remaining notes are on the crystal's structure and ground state.", "Learned potentials relaxed some other structures of this formula and put them higher, and DFT didn't calculate them, so one may still be lower.", "The magnetic order is undecided, since the lowest states are too close to rank with confidence."]}, "run_times": {"this_property": ["Our DFT code, HSE06 single point with band energies (36 atoms, 4 k-points, bands at 4 k-points, spin-polarised): 1.9 min on 32 vCPUs (Intel Xeon)."]}}